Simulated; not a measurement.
{"formula": "LaIn3", "space_group": "Pm-3m", "property": "relaxed structure and ground state", "method": {"name": "HSEsol", "program": "dft", "in_general": "The crystal is relaxed with density functional theory in a plane-wave PAW code, using HSEsol, a hybrid of PBEsol with a quarter of exact exchange at short range, with spin. DFT starts from a learned potential's guess (PET-MAD or PET-OMat) where that lies near the starting structure, and from the starting structure too where the guess goes far. A few collinear magnetic orders are tried wherever a moment survives, and the relaxation keeps the starting symmetry unless such an order lowers it. All this is at 0 K, for perfectly ordered crystals, without zero-point energy, spin–orbit coupling, a Hubbard U or long-range dispersion forces. Here r²SCAN relaxes each crystal first and searches its magnetic orders. HSEsol then relaxes it again on a coarser k-mesh, and its energy is corrected to the usual mesh by the change that r²SCAN shows between the two. In HSE06, where we tested it, that leaves an error of about 2 meV per atom in an insulator, and up to 20 in a metal. Where both functionals give a crystal no moments and a gap of over 0.15 eV, and r²SCAN shows that the coarser mesh displaces its structure, that is corrected in the same way.", "caveats": ["HSEsol keeps HSE06's screening length, which HSE06's authors chose partly by its agreement with 13 solids' measured band gaps."]}, "notes": ["HSEsol began from r²SCAN's result, and ran on a coarser k-mesh. Its energy is corrected to the usual mesh by the change that r²SCAN shows between the two, which in a metal leaves it uncertain by 5 to 20 meV per atom."], "structure": {"cell": {"a": 4.711}, "sites": [["La", "1a", 0, 0, 0], ["In", "3c", 0, 0.5, 0.5]], "relaxed_in": "HSEsol", "starting_structure": "a calculated one from the Materials Project", "before_relaxation": {"space_group": "Pm-3m", "cell": {"a": 4.774}, "sites": [["La", "1a", 0, 0, 0], ["In", "3c", 0, 0.5, 0.5]]}}, "values": {"volume_Å3_per_atom": 26.14, "density_g_per_cm3": 7.68, "formation_energy_eV_per_atom": -0.606, "band_gap_eV": 0.0, "magnetic_order": "none"}, "notes_on_the_results": {"notes": ["Relaxed LaIn₃: space group Pm-3m, 4 atoms in the primitive cell, 26.14 Å³ per atom, 7.68 g/cm³", "Neighbours: La has 12 In at 3.33 Å [cuboctahedron]. In has 4 La at 3.33 Å and 8 In at 3.33 Å [cuboctahedron].", "Formation energy: −0.606 eV per atom, from double hcp La (space group P6_3/mmc) and tetragonal In (space group I4/mmm).", "Magnetism: no moments. No lower state with moments came from a search in r²SCAN.", "r²SCAN had relaxed the crystal to 27.08 Å³ per atom.", "Band gap (HSEsol): none, so it is a metal."]}, "run_times": {"this_calculation": ["r²SCAN single point, 10 runs: from 3 s (4 atoms, 500 k-points, light settings) to 11 s (8 atoms, 250 k-points, spin-polarised, light settings) on 4 vCPUs, summing to 55 s.", "r²SCAN relaxation, 2 runs (4 atoms, 4 steps): 5 s (500 k-points) and 14 s (2,048 k-points) on 4 vCPUs.", "HSEsol relaxation (4 atoms, 256 k-points, 4 steps): 68 s on 16 vCPUs (Intel Xeon).", "Together these used 23 vCPU-minutes."]}}